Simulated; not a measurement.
{"formula": "Mg6Ge2Si", "space_group": "Immm", "property": "orbital make-up of the electronic states", "method": {"name": "r²SCAN, with Löwdin's projections of the states", "program": "our DFT code", "known_error": "In our tests on 61 crystals, our DFT code and VASP agreed within 0.05 eV on a centre and 1 point on a share nine times in ten, but another choice of orbitals often changes a share by 10 to 60% of itself, and typically moves a centre by 0.1 eV, or by 0.3 for an early metal's d and 0.7 for a metal's p."}, "notes": ["Our DFT code projects the states on free atoms' orbitals, made orthogonal by Löwdin's method, and our own script averages over energy, so counts and shares are approximate.", "A shell's centre is the mean energy of the middle 80% of its filled states, over all its element's atoms, and its marks are the means around their 10% and 90% points. Its count includes its share of the bonds, so a formally empty shell has one too.", "Energies are from the valence-band top, and states are counted down to −17 eV. A shell may have gaps between its marks, so its centre is a mean and needn't be a level. Weight in a distant band can pull a mark far out, and the centre too.", "The shares of the highest filled and the lowest empty state are means over any states that are degenerate with them. Those within 0.3 eV can differ, since a flatter band nearby can outweigh that state."], "caution": "Some of these results are doubtful; see the notes after them.", "values": {"filled_shells": {"Ge 4s": {"electrons_per_atom": 1.7, "centre_eV": -8.58, "lower_mark_eV": -9.4, "upper_mark_eV": -5.1}, "Ge 4p": {"electrons_per_atom": 4.7, "centre_eV": -2.28, "lower_mark_eV": -4.2, "upper_mark_eV": -0.7}, "Si 3p": {"electrons_per_atom": 4.6, "centre_eV": -2.31, "lower_mark_eV": -4.2, "upper_mark_eV": -0.8}}, "shares_within_0.3_eV_of_the_valence_band_top_percent": {"Ge 4p": 64, "Si 3p": 31, "the rest": 5}, "shares_within_0.3_eV_of_the_conduction_band_bottom_percent": {"Ge 4s": 1, "Ge 4p": 1, "the rest": 98}, "shares_of_the_highest_filled_state_percent": {"Ge 4p": 65, "Si 3p": 32, "the rest": 3}, "shares_of_the_lowest_empty_state_percent": {"Ge 4s": 1, "the rest": 99}}, "structure": {"cell": {"a": 4.495, "b": 6.357, "c": 13.485}, "sites": [["Mg", "4g", 0, 0.2509, 0], ["Mg", "8l", 0, 0.2495, 0.3338], ["Ge", "4i", 0, 0, 0.1667], ["Si", "2c", 0.5, 0.5, 0]], "relaxed_in": "r²SCAN", "starting_structure": "a calculated one from the Materials Project"}, "ground_state": {"method": "r²SCAN", "program": "our DFT code", "energy_above_hull_meV_per_atom": 0, "magnetic_order": "none"}, "notes_on_the_results": {"notes": ["The rest of the states lies in shells that aren't named, such as most elements' outer s, or in no orbital, as between the atoms. At the conduction-band bottom it is so large that the named shells are a poor description. Most metals' empty p shells aren't projected on, so their neighbours' counts and shares take in part of that weight.", "The remaining notes are on the crystal's structure and ground state.", "In r²SCAN, a gap as narrow as this crystal's is often half the real one, or less."]}, "run_times": {"this_property": ["Our DFT code, r²SCAN single point with density of states (9 atoms, 7×7×7 k-mesh, 13×13×13 k-mesh for the density of states): 23 s on 16 vCPUs (AMD EPYC)."]}}